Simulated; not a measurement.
{"formula": "La2O2Te", "space_group": "I4/mmm", "property": "surface energy and band edges", "of": {"face": "(1 0 3)", "termination": "O, with La2Te at 0.75 Å beneath it as cut"}, "method": {"name": "r²SCAN on a slab, with HSE06 for the band edges that are marked so", "program": "dft", "known_error": "In our tests on ten faces, ionisation energies were on average 0.4 eV off in HSE06 and 0.8 in r²SCAN, and up to 1.1 and 1.7 too low (MgO), and seven faces' affinities 0.3 and 0.4 eV off on average, and up to 0.9 and 1.2; the surface energy is untested."}, "notes": ["The band edges are the crystal's own, and leave out the face's states in the gap.", "The cut breaks 10.7 La–Te (3.59 Å) and 5.4 La–O (2.39 Å) bonds per nm², for the two new faces together.", "The slab is bare and stoichiometric. A learned potential (PET-OMat) chose its cut and starting positions, from which r²SCAN relaxed it, with its middle held. A reconstruction may have been missed.", "The remaining notes are on the crystal's structure and ground state.", "The gap in r²SCAN is typically 20 to 30% too narrow, by our tests.", "With spin–orbit coupling a gap in r²SCAN is usually too narrow, so it needn't be nearer the real one than the gap without."], "structure": {"cell": {"a": 4.131, "c": 13.159}, "sites": [["La", "4e", 0, 0, 0.3409], ["O", "4d", 0, 0.5, 0.25], ["Te", "2a", 0, 0, 0]], "relaxed_in": "r²SCAN", "starting_structure": "a measured one from the Crystallography Open Database", "slab": {"atoms": 35, "thickness_A": 21.1, "surface_cell": {"a": 4.13, "b": 9.27, "gamma": 102.9}}}, "values": {"surface_energy_J_per_m2": 0.68, "ionisation_energy_eV": 4.2, "electron_affinity_eV": 1.74, "ionisation_energy_hse06_eV": 4.41, "electron_affinity_hse06_eV": 1.64, "gap_at_face_eV": 1.88, "filled_surface_states_above_valence_top_eV": 0.58, "tensile_surface_stress_averaged_over_directions_N_per_m": 1.4, "outer_atoms_move_out_from_slab_middle_A": {"O": -0.1}}, "ground_state": {"method": "r²SCAN", "program": "dft", "energy_above_hull_meV_per_atom": 0, "magnetic_order": "none"}, "notes_on_the_results": {"notes": ["The values leave out spin–orbit coupling, which takes the crystal's gap from 2.46 to 2.27 eV, and can move both band edges."]}, "run_times": {"this_property": ["The learned potential PET-OMat, first guess at the structure, which DFT may not use (5 atoms): 6 s on 4 vCPUs (AMD EPYC).", "The learned potential PET-OMat, screening and relaxations of candidate slabs, 3 runs (at most 128 atoms): from 36 s (1 face) to 1.7 min (12 faces) on 16 vCPUs (AMD EPYC), summing to 3.1 min.", "r²SCAN relaxation in a fixed cell (20 atoms, 9 k-points, cell with vacuum, 4 steps): 23 s on 4 vCPUs (AMD EPYC).", "r²SCAN relaxation in a fixed cell, 7 runs (cell with vacuum): from 12 s (30 atoms, 9 k-points, 5 steps) to 43 s (60 atoms, 6 k-points, 6 steps) on 16 vCPUs, summing to 2.7 min.", "r²SCAN single point, 11 runs: from 7 s (5 atoms, 120 k-points) to 54 s (30 atoms, 16 k-points, cell with vacuum) on 4 vCPUs (AMD EPYC), summing to 3.9 min.", "r²SCAN single point, 5 runs (cell with vacuum): from 14 s (40 atoms, 4 k-points) to 22 s (60 atoms, 9 k-points) on 16 vCPUs (AMD EPYC), summing to 92 s.", "r²SCAN single point with band energies, 4 runs (cell with vacuum): from 38 s (30 atoms, 16 k-points, bands at 28 k-points) to 69 s (60 atoms, 9 k-points, bands at 20 k-points) on 16 vCPUs (AMD EPYC), summing to 3.2 min.", "r²SCAN single point with band energies, 2 runs (5 atoms, bands at 1 k-point): 5 s (75 k-points) and 6 s (147 k-points) on 4 vCPUs (AMD EPYC).", "HSE06 single point with band energies (5 atoms, 147 k-points, bands at 4 k-points): 12 s on 16 vCPUs (AMD EPYC).", "HSE06 single point, 4 runs (cell with vacuum): from 3.4 min (20 atoms, 9 k-points) to 50 min (40 atoms, 4 k-points) on 16 vCPUs (AMD EPYC), summing to 66 min.", "Together these used 21 vCPU-hours.", "These runs were for 4 cuts of its faces together."]}}